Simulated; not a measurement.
{"fragment": "Cl", "formula": "Cl", "covered_by": "Cl*, 14 in the cell, or 9.2 a nm²", "face": "TaSi₂(10-12)", "about": "Part of a network of reactions for the thermal atomic layer deposition of TaSi2 on itself. The slab was cut from the crystal at rev-vdW-DF2's lattice (a = 4.800, c = 6.586 Å), and is 7.6 Å thick, with its lowest 52% of atoms held and Si outermost. In rev-vdW-DF2 it had the lowest surface energy of 24 endings of 6 low-index faces that aren't polar, each in its smallest cell, at chemical potentials midway between those of the film's equilibria with its two neighbouring solids. In rev-vdW-DF2's tests of this slab with Cl, CO and an adatom, a finer k-mesh than the energies' moved an energy of adsorption by up to 0.009 eV (0.6%), a wider cell (where the site was the same) by 0.01 eV (0.7%), and more held layers by 0.06 eV (3.8%), where the percentages are of those energies' mean size.", "method": "Plane-wave PAW DFT in our DFT code. rev-vdW-DF2 made the structures and vibrations, from starts that learned potentials proposed, and r²SCAN+rVV10, optB88-vdW and RPBE are single points on those structures. optB88-vdW is close kin to rev-vdW-DF2, so their agreement shows little. RPBE has no dispersion, so it binds large fragments too weakly, to the slab and to each other. A star marks what is adsorbed. Energies are electronic, with no zero-point energy unless they say so. PET-MAD ran with D3 dispersion. The slab is Ta27Si60, with its lowest 45 atoms held, in a cell of 1.53 nm² by 22.5 Å, with a dipole correction. Its k-mesh is 2×2 shifted for structures and 3×3 shifted for energies, which are extrapolated from a Gaussian smearing of 0.2 eV. Each energy had a search for lower electronic states. rev-vdW-DF2's also tested for a magnet, and the other methods have spin only where it found one. In a bond or a structure the slab's atoms are marked (s) and the layer's (l), and z is from the slab's highest atom under the layer alone. Atoms count as bonded within 1.22 times the sum of their covalent radii plus 0.1 Å, and hollows of different stacking aren't told apart. Wavenumbers are with the slab held still, so by the reduced mass the stretch of a bond to one of its atoms is too low, by up to about half where that atom is much the lighter. The layer is held still too, so the stretch of a heavy atom's bond to one of its light atoms can be several times too low. The layer's copies are spectators, and whatever the equation names is added to them. Every structure has that same count, which stay whole on the slab but are arranged anew, and its energy is taken against the layer alone, as its own search arranged it, which needn't be the lowest way. What is added can squeeze the spectators into the rest of a small cell, which can cost more than on a wide face at this coverage. Only a metal atom that is added, bare or in a complex, may bond to spectators, and not if one of its ligands is their like. Any other bond to one counts as another species, and so as another step. Whether such a layer would form, or last at a process's temperature, isn't tested here.", "the_layer_alone_in_rev-vdW-DF2": {"copies_by_their_bonds": {"Cl to 1 Si and 1 Ta": 8, "Cl to 1 Si": 6}, "it_rebuilds_the_face": "It moves atoms of the slab by up to about 1.4 Å."}, "known_errors": ["Against 9 binding energies of H, O and small molecules on Ru, Rh and Ir, derived from measurements, the mean absolute error was 0.33 eV (29% of the mean size) in rev-vdW-DF2, 0.49 (43%) in r²SCAN+rVV10, 0.33 (29%) in optB88-vdW and 0.29 (25%) in RPBE. In rev-vdW-DF2, all of them were too strong. RPBE's error is mostly that of NH₃ and two alkanes, which it binds too weakly or not at all. In rev-vdW-DF2, 7 differences between them of over 0.2 eV (0.61 on average) were 25% off, and 100% had the right sign. So rev-vdW-DF2 missed our pass mark (0.2 eV and 25%, with differences under 50% off and 85% right in sign). Trends between faces are barely tested. No measured case had a halogen, a precursor or a large ligand, or was on Mo or a compound.", "That check is of clean faces. Among spectators only two values were checked, water's binding among O on Ru and CO's barrier to burning among O on Rh (with 0.44 of a layer, against the measured 0.5), and the mean absolute error was 0.18 eV (20% of the mean size) in rev-vdW-DF2, 0.33 (37%) in r²SCAN+rVV10, 0.18 (21%) in optB88-vdW and 0.27 (30%) in RPBE. These are too few for a pass.", "A lower arrangement may exist. A fragment that is no step's reactant has seldom had such a start.", "Of 161 random states and tops on covered faces, a search twice as long from another seed found one lower by over 0.1 eV for 29 (18%), by 1.12 eV at most, and only a higher one for 25. It found one for 1 of the 2 that had none.", "In 14 random cases with no spin in the narrower cells, VASP's r²SCAN+rVV10 gave the saddles' heights over their two ends within 0.008 eV of this program's on average (1.0% of their mean size), and 0.04 eV at worst."], "search": "The learned potential PET-MAD relaxed 118 starts, and then 64 changes to the lowest. Some were set aside, as one of the slab's atoms left its site (10 starts). Another learned potential relaxed the lowest again. DFT relaxed 5 of the proposed structures.", "reaction": "Cl(g) → Cl*", "its_energy_eV": {"covered": {"rev-vdW-DF2": -2.52, "r²SCAN+rVV10": -2.35, "optB88-vdW": -2.48, "RPBE": -1.63, "range": "0.89 eV, 40% of their mean size (0.17 eV without RPBE)", "signs": "agree"}, "clean": {"rev-vdW-DF2": -3.62, "r²SCAN+rVV10": -3.72, "optB88-vdW": -3.57, "RPBE": -3.11}}, "rise_from_the_clean_face_eV": {"rev-vdW-DF2": 1.1, "r²SCAN+rVV10": 1.38, "optB88-vdW": 1.08, "RPBE": 1.48, "range": "0.40 eV, 32% of their mean size (0.30 eV without RPBE)", "signs": "agree"}, "in_rev-vdW-DF2": {"bonded": "Cl to 1 Si and 1 Ta", "bonded_on_the_clean_face": "Cl to 1 Si and 1 Ta", "bonds_to_the_slab_Å": {"Cl1–Si(s)": [2.3], "Cl1–Ta(s)": [2.59]}, "bader_charge_e": -0.62, "work_function_eV": {"the_layer_alone": 5.46, "with_it": 5.5}, "wavenumbers_cm-1": "121 196 245", "to_the_nearest_spectators_Å": ["Cl1–Cl(l) 3.11", "Cl1–Cl(l) 3.21", "Cl1–Cl(l) 3.30"], "structure_Å": "Cl1 0.00 0.00 0.96; Ta(s) -0.61 -0.76 -1.44; Si(s) 0.15 1.66 -0.63; Cl(l) 1.35 2.80 0.79; Cl(l) -2.91 1.29 0.58; Cl(l) 0.41 -3.17 1.77"}, "doubts": ["Some of these results are doubtful; see the notes after them."], "notes_on_the_results": {"doubts": ["Cl*, with the layer, moves an atom of the slab by about 1.52 Å, so it doesn't simply lie on the face as that was cut.", "In rev-vdW-DF2 2 of 5 starts of Cl* didn't stay as they were. The lowest of those moved an atom of the surface by 2.3 Å, 0.40 eV below the given state, which may be short-lived.", "The layer itself may not last. In rev-vdW-DF2 a structure of it in which one of the slab's atoms left its site lay 0.32 eV lower, and was set aside."]}, "run_times": ["a search for a fragment's layers with the learned potential PET-MAD (108 atoms): 3,490 s on 16 vCPUs (AMD EPYC).", "anneals by molecular dynamics, and relaxations with a learned potential, and not DFT (101 atoms): 125 s on one shared H100.", "relaxations with a learned potential, and not DFT, 2 runs (101 to 102 atoms): 1 to 2 s each on one shared H100.", "rev-vdW-DF2 relaxation of a slab in our DFT code, 10 runs (101 to 102 atoms): 76 to 759 s each on 16 vCPUs (AMD EPYC, Intel Xeon).", "rev-vdW-DF2 single point on a slab in our DFT code, with a search for lower electronic states, 4 runs (101 to 102 atoms): 29 to 640 s each on 16 vCPUs (AMD EPYC, Intel Xeon).", "a search for a fragment's poses with the learned potential PET-MAD (88 atoms): 91 s on 16 vCPUs (AMD EPYC).", "a search for a fragment's poses among spectators with the learned potential PET-MAD (102 atoms): 531 s on 16 vCPUs (AMD EPYC).", "r²SCAN+rVV10 single point on a slab in our DFT code, with a search for lower electronic states, 2 runs (101 to 102 atoms): 149 to 157 s each on 16 vCPUs (AMD EPYC).", "optB88-vdW single point on a slab in our DFT code, with a search for lower electronic states, 2 runs (101 to 102 atoms): 56 to 84 s each on 16 vCPUs (AMD EPYC, Intel Xeon).", "RPBE single point on a slab in our DFT code, with a search for lower electronic states, 2 runs (101 to 102 atoms): 64 to 112 s each on 16 vCPUs (AMD EPYC, Intel Xeon).", "rev-vdW-DF2 force constants of an adsorbate by finite differences in our DFT code (102 atoms): 362 s on 16 vCPUs (Intel Xeon)."]}